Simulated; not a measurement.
{"formula": "Sr2Pd", "space_group": "Pnma", "property": "vacancy", "of": {"defect": "Pd vacancy", "charge": 0}, "method": {"name": "r²SCAN supercell, relaxed in a fixed cell", "program": "dft", "known_error": "In 25 pure metals the vacancy's energy was 0.3 eV from the measured one on average and up to 1.1 eV off; no alloy or metallic compound was checked, and of magnetic compounds only two oxides, whose O vacancies were 0.3 and 0.9 eV too high."}, "notes": ["It is in a supercell of 48 atoms that repeats every 12.7 Å.", "In the compound the chemical potential of Pd is at most its element's, and wherever it is lower, the vacancy costs less by as much."], "values": {"formation_energy_with_its_atom_put_in_its_element_eV": 1.67, "the_same_with_no_atom_moved_eV": 1.89, "element_as": "fcc Pd (space group Fm-3m, ferromagnetic in r²SCAN, unlike the real metal; the moments lower that metal by about 10 meV per Pd atom)", "change_of_net_moment_muB": 0.0}, "structure": {"cell": {"a": 8.36, "b": 4.778, "c": 9.829}, "sites": [["Sr", "4c", 0.0189, 0.25, 0.1675], ["Sr", "4c", 0.1489, 0.25, 0.5685], ["Pd", "4c", 0.2611, 0.25, 0.8804]], "relaxed_in": "r²SCAN", "starting_structure": "a calculated one from the Materials Project"}, "ground_state": {"method": "r²SCAN", "program": "dft", "energy_above_hull_meV_per_atom": 51, "magnetic_order": "none"}, "notes_on_the_results": {"notes": ["Relaxing moves the nearest atoms: 9 Sr by between 0.16 Å inwards and 0.27 Å outwards.", "A learned potential (PET-OMat) gave DFT its first guess, and found no other low minimum by pushing the atoms around this vacancy.", "The remaining notes are on the crystal's structure and ground state.", "Another structure of this formula, one from Alexandria in space group C2/m, lies 39 meV per atom below the crystal."]}, "run_times": {"this_property": ["The learned potential PET-OMat, relaxations of a supercell with a vacancy (47 atoms, 1 defect position): 24 s on 16 vCPUs (AMD EPYC).", "r²SCAN relaxation in a fixed cell, 2 runs (16 k-points, 4 steps): 74 s (48 atoms) and 89 s (47 atoms) on 16 vCPUs (Intel Xeon).", "r²SCAN single point, 5 runs: from 38 s (47 atoms, 16 k-points) to 7.5 min (47 atoms, 16 k-points, spin-polarised) on 16 vCPUs, summing to 22 min.", "r²SCAN single point, 2 runs (12 atoms): 12 s (64 k-points) and 37 s (420 k-points) on 4 vCPUs (AMD EPYC).", "Together these used 6.6 vCPU-hours.", "Its runs, timed or not, include those on the perfect crystal, but not any shared ones behind its element's energy."]}}